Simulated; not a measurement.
{"formula": "Nb4CoP", "space_group": "P4/mcc", "property": "surface energy and work function", "of": {"face": "(1 0 1)", "termination": "2 Nb, with CoP at 0.34 Å beneath it as cut"}, "method": {"name": "r²SCAN on a slab", "program": "dft", "known_error": "In our r²SCAN tests, work functions were 0.2 eV too low on average and up to 0.7 (37 faces of 16 crystals), and five elements' mean surface energies within 21% of measurement; compounds' are untested."}, "notes": ["The slab has no spin, so any moment that Co would take up at the face is left out.", "The surface stress is rough: in our test on one face of a metal, it went from 0.8 to 1.9 N/m with the mesh and the thickness.", "The slab is bare and stoichiometric. A learned potential (PET-OMat) chose its cut and starting positions, from which r²SCAN relaxed it. A reconstruction may have been missed, and no other thickness was tried.", "The remaining notes are on the crystal's structure and ground state.", "r²SCAN puts the magnetic metals Cr, Fe and Co too low in energy beside many of their compounds, so one that has been made can seem unstable, most of all where that element is among its competing phases."], "structure": {"cell": {"a": 6.122, "c": 4.998}, "sites": [["Nb", "8m", 0.1576, 0.3339, 0], ["Co", "2a", 0, 0, 0.25], ["P", "2c", 0.5, 0.5, 0.25]], "relaxed_in": "r²SCAN", "starting_structure": "a measured one from the Crystallography Open Database", "slab": {"atoms": 36, "thickness_A": 11.6, "surface_cell": {"a": 6.12, "b": 7.9, "gamma": 90.0}}}, "values": {"surface_energy_J_per_m2": 2.4, "work_function_eV": 4.09, "tensile_surface_stress_averaged_over_directions_N_per_m": 3.0, "outer_atoms_move_out_from_slab_middle_A": {"Nb": -0.2}}, "ground_state": {"method": "r²SCAN", "program": "dft", "energy_above_hull_meV_per_atom": 74, "magnetic_order": "none"}, "notes_on_the_results": {"notes": ["The cut breaks 37.2 Nb–Nb (2.80 to 3.29 Å), 8.3 Nb–Co (2.58 Å), 8.3 Nb–P (2.64 Å), 2.1 Co–Co (2.50 Å) and 2.1 P–P (2.50 Å) bonds per nm², for the two new faces together."]}, "run_times": {"this_property": ["The learned potential PET-OMat, first guess at the structure, which DFT may not use (12 atoms): 8 s on 4 vCPUs (Intel Xeon).", "The learned potential PET-OMat, screening and relaxations of candidate slabs, 3 runs (at most 112 atoms): from 38 s (1 face) to 1.9 min (13 faces) on 16 vCPUs (Intel Xeon), summing to 3.2 min.", "r²SCAN relaxation in a fixed cell, 5 runs (cell with vacuum): from 23 s (36 atoms, 36 k-points, 5 steps) to 2.0 min (72 atoms, 18 k-points, 7 steps) on 16 vCPUs, summing to 6.5 min.", "r²SCAN single point, 9 runs: from 18 s (12 atoms, 1,053 k-points) to 3.6 min (72 atoms, 45 k-points, cell with vacuum) on 16 vCPUs, summing to 8.2 min.", "Together these used 4.8 vCPU-hours.", "These runs were for 5 cuts of its faces together."]}}